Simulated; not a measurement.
{"formula": "LaMnO3", "space_group": "Pm-3m", "property": "optical response and colour of a metal", "method": {"name": "r²SCAN+U (U = 1.7 eV on Mn)", "program": "dft", "known_error": "In our tests on 21 metals, its reflectance near 633 nm missed the measured one by 4 percentage points in the median, but by 19 to 28 in copper, TiN and AuAl₂, and in an earlier test by 38 in VN."}, "notes": ["The spectrum is that of independent particles, without local fields or spin–orbit coupling. The free electrons' damping isn't calculated, but taken as 0.1 eV. The transitions between bands are smeared by 0.1 eV, and their lifetimes, which would smooth peaks and dips, are left out.", "A reflectance is a flat surface's at normal incidence, and the colour is that of its mirror reflection in daylight. They and ε are means over polarisations. The film is free-standing and has that mean ε, and the sunlight is AM1.5G. The sphere is far smaller than the wavelength, and a value for a range is a mean over photon energy. The dip is the lowest clear local minimum from 390 to 750 nm, and its place is only rough.", "These are the figures of the magnetic order that is given, and can change much with that order. The plasma energy and colour can be far off if the moments are false. r²SCAN+U misplaces the f levels of La, so the transitions from or to them are unreliable.", "The lowest plasmon is taken as the first energy at which ε₁ rises through zero with an ε₂ under 2, or under 5 if that zero is sharp. The strongest peak of energy loss can lie far higher. Over 8 eV ε₁ often grazes zero, so the plasmon can be many eV wide, and another zero could have counted. Its energy hasn't been tested against measurement.", "The remaining notes are on the crystal's structure and ground state.", "r²SCAN+U can choose the wrong magnetic order, or give one to a crystal that really has none."], "caution": "The crystal's structure or ground state is in some doubt; see the notes after the results.", "values": {"unscreened_plasma_energy_of_free_electrons_eV": 3.4, "lowest_plasmon_eV": 12.26, "interband_onset_eV": null, "reflectance_percent": {"450 nm": 6, "550 nm": 14, "633 nm": 21, "650 nm": 22}, "permittivity_at_633_nm": {"ε1": 0.67, "ε2": 3.2}, "dip_in_reflectance": {"wavelength_nm": 500, "reflectance_percent": 3}, "interband_ε2": {"0.5 eV": 2.4, "0.75 eV": 2.6, "1 eV": 3.1, "1.25 eV": 4.1, "1.5 eV": 3.9, "2 eV": 3.0, "3 eV": 0.3, "5 eV": 3.8}, "colour_CIELAB": {"L*": 43, "a*": 17, "b*": 22, "C*": 28}, "sunlight_absorbed_by_an_opaque_piece_percent": 70, "daylight_through_a_10_nm_film_percent": 82, "absorption_of_a_small_sphere_in_water_um2_per_um3": {"400 to 700 nm": 13, "700 to 1350 nm": 22}, "mean_interband_ε2_from_800_to_2500_nm": 3.3}, "structure": {"cell": {"a": 3.907}, "sites": [["La", "1a", 0, 0, 0], ["Mn", "1b", 0.5, 0.5, 0.5], ["O", "3c", 0, 0.5, 0.5]], "relaxed_in": "r²SCAN+U (U = 1.7 eV on Mn)", "starting_structure": "a calculated one from the Alexandria database"}, "ground_state": {"method": "r²SCAN+U", "program": "dft", "energy_above_hull_meV_per_atom": 50, "magnetic_order": "ferromagnetic", "kind_of_order_is_decided_in_this_method": false}, "notes_on_the_results": {"notes": ["The mean ε₁ first rises through zero at 1.50 eV, but with an ε₂ of 4.3 that is too damped to count as a plasmon. With such a loss a zero counts only if its width is under a fifth of its energy, and this one's width is more than that energy. The lowest zero that is sharp, or has little loss, is the plasmon at 12.26 eV.", "Up to 8 eV, the mean ε₂ of the transitions between bands has local peaks of 4.2 at 1.4 eV, 5.9 at 5.4 eV and 6.7 at 6.6 eV. It is already over 1 at 0.3 eV, the lowest energy that is looked at, so no onset is given. But it falls under 1 higher up. Counting only energies below 5 eV, it stays there longest from 2.37 eV, and that stretch ends at 4.43 eV. A clear window, in which it stays under 1 just above the plasmon, is looked for only where the plasmon lies under 5 eV.", "Between 0.5 and 5 eV, a small sphere of it in water absorbs with its most prominent peak at 1.04 eV, where its cross-section for each volume is 26 μm² per μm³ and ε is −3.2 + 4.2i. The sphere's plasmon needs ε₁ near −3.5 and a small ε₂.", "The remaining notes are on the crystal's structure and ground state.", "The crystal lies 50 meV per atom above another structure of this formula, a measured one (COD 1006141) in space group Pnma.", "The Mn ions lie on a symmetry axis and, by a rough count from the net moment, may have their d level partly filled, and no run started from a Jahn–Teller distortion that alternates from ion to ion. So r²SCAN+U could have missed a gap that needs such a distortion, or an order of the orbitals or charges.", "The crystal comes out as a metal with its U, which suits insulators: a U favours moments, and an order of charges or orbitals that would open a gap can be missed."]}, "run_times": {"this_property": ["r²SCAN+U single point with independent-particle optics (5 atoms, 1,458 k-points, 62 bands, k·p interpolation between the k-points, spin-polarised): 71 s on 4 vCPUs (Intel Xeon)."]}}